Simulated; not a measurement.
{"formula": "Ba3InS4Cl", "space_group": "I4/mcm", "property": "band gap", "method": {"name": "HSE06, without phonons or spin–orbit coupling, but for the values that name the coupling", "program": "dft", "known_error": "In our tests on 150 semiconductors to which it gave 1 to 4 eV, HSE06 missed the measured gap by 0.3 eV on average, and was up to about 1 eV too narrow in ionic ones."}, "notes": ["Coordinates of k are in the reciprocal axes of the conventional cell."], "structure": {"cell": {"a": 8.335, "c": 14.435}, "sites": [["Ba", "4a", 0, 0, 0.25], ["Ba", "8h", 0.1533, 0.6533, 0], ["In", "4b", 0, 0.5, 0.25], ["S", "16l", 0.1597, 0.6597, 0.3574], ["Cl", "4c", 0, 0, 0]], "relaxed_in": "r²SCAN+rVV10", "starting_structure": "a measured one from the Crystallography Open Database"}, "values": {"band_gap_eV": 3.86, "gap_type": "indirect", "valence_top_at": "Γ", "conduction_bottom_at": "zone-boundary point k = (0, 0, 1)", "least_direct_gap_eV": 3.99, "least_direct_gap_at": "zone-boundary point k = (0, 0, 1)", "band_gap_with_spin_orbit_eV": 3.84}, "ground_state": {"method": "r²SCAN+rVV10", "program": "dft", "energy_above_hull_meV_per_atom": 0, "band_gap_eV": 3.26, "magnetic_order": "none"}, "notes_on_the_results": {"notes": ["The gap with spin–orbit coupling is HSE06's, less the 0.02 eV that the coupling takes from the gap in r²SCAN on this structure."]}, "run_times": {"this_property": ["HSE06 single point with band energies (18 atoms, 16 k-points, bands at 4 k-points): 36 s on 16 vCPUs (AMD EPYC).", "r²SCAN single point, 2 runs (18 atoms): 8 s (16 k-points) and 17 s (75 k-points) on 4 vCPUs (AMD EPYC).", "r²SCAN single point with band energies (18 atoms, 16 k-points, bands at 38 k-points): 10 s on 16 vCPUs (AMD EPYC).", "r²SCAN single point with band energies, 2 runs (18 atoms, 16 k-points): 15 s (bands at 13 k-points) and 15 s (bands at 6 k-points) on 4 vCPUs (AMD EPYC).", "r²SCAN+SOC single point with band energies (18 atoms, 16 k-points, with a search for the band edges over many further k-points): 43 s on 16 vCPUs (AMD EPYC).", "Together these used 27 vCPU-minutes.", "Of these, the runs added for a study of the band edges with spin–orbit coupling (methods run: r²SCAN, r²SCAN+SOC) used 18 vCPU-minutes.", "A calculation may also rest on runs that weren't added for it."]}}